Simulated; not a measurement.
{"formula": "SrCu2GeSe4", "space_group": "Ama2", "property": "refractive index and optical absorption", "method": {"name": "r²SCAN by independent particles, moved to HSE06's gap, without excitons, local fields, phonons or spin–orbit coupling", "program": "dft", "known_error": "In our tests on 54 crystals with direct gaps over 1.2 eV, it missed the refractive index measured below the gap by 3% on average, while Abbe numbers were about a quarter too high, and absorption near the edge was often only half the measured."}, "notes": ["The onsets share the error of HSE06's gap. In our tests on 80 compounds of Cu or Ag, HSE06 missed the measured gap by 0.35 eV on average, and was usually too narrow.", "Coordinates of k are in the reciprocal axes of the conventional cell.", "The remaining notes are on the crystal's structure and ground state.", "r²SCAN puts Cu's and Ag's filled d levels too high, so such a compound's gap is typically 0.6 to 1.1 eV too narrow, and can close."], "caution": "Some of these results are doubtful; see the notes after them.", "values": {"refractive_index_at_long_wavelengths": 2.72, "electronic_permittivity": 7.41, "refractive_index_at_589_nm": 3.24, "refractive_index_at_589_nm_by_polarisation": {"along a": 3.25, "along b": 3.03, "along c": 3.43}, "birefringence_at_long_wavelengths": 0.171, "birefringence_at_589_nm": 0.401, "abbe_number": null, "onset_of_direct_absorption_at_1_per_μm_eV": 1.9, "onset_above_band_gap_eV": 0.2, "onset_of_direct_absorption_at_10_per_μm_eV": 2.41, "direct_absorption_at_589_nm_per_μm": 3.1, "efficiency_of_an_ideal_solar_cell_0.5_μm_thick_by_direct_absorption_percent": 21.4}, "structure": {"cell": {"a": 10.763, "b": 10.816, "c": 6.57}, "sites": [["Sr", "4a", 0, 0, 0], ["Cu", "8c", 0.1301, 0.2189, 0.4054], ["Ge", "4b", 0.25, 0.3536, 0.903], ["Se", "4b", 0.25, 0.0522, 0.2451], ["Se", "4b", 0.25, 0.3934, 0.2587], ["Se", "8c", 0.0765, 0.2471, 0.7589]], "relaxed_in": "r²SCAN", "starting_structure": "a calculated one from the Materials Project"}, "ground_state": {"method": "r²SCAN", "program": "dft", "energy_above_hull_meV_per_atom": 12, "magnetic_order": "none"}, "notes_on_the_results": {"notes": ["Every transition is moved up by 0.79 eV, which makes the least direct gap 1.85 eV, as in HSE06. The band gap in HSE06 is 1.70 eV, and without phonons nothing is absorbed between the two.", "The transition across r²SCAN's least direct gap, at a point near k = (0, 1, 0.26), is weak: its Kane energy 2|p|²/m is 0.22 eV, as a mean over polarisations (0.67 along a, 0.00 along b and 0.00 along c). The first transition at that point whose mean Kane energy is 1 eV or more lies 2.20 eV higher.", "Some polarisation reaches 1 per μm at 1.85 eV, and at 2.11 eV all of them do, a spread of 0.25 eV. By axis, it is first reached at 1.85 eV along a, 2.00 eV along b and 2.11 eV along c.", "Up to 9 eV, the mean ε₂, smoothed, has peaks of 6.4 at 2.7 eV, 8.7 at 5.3 eV and 8.6 at 6.9 eV.", "Light of 589 nm lies above the direct gap, so the index there is the real part of a complex one, which we haven't tested and which can change fast with the wavelength. The mean index rises by 0.3833 from 656 to 486 nm, for an Abbe number of 5.9, which doesn't count, since the crystal absorbs at or near those wavelengths.", "Sunlight (AM1.5G) offers 22.5 mA/cm² above the band gap of 1.70 eV, of which a film 500 nm thick on a mirror, with no reflection at its front, absorbs 16.7 by direct transitions. With only the radiative loss of a perfect absorber with that gap, a film's efficiency would be 21.4%."]}, "run_times": {"this_property": ["HSE06 single point with band energies (16 atoms, 63 k-points, bands at 3 k-points): 92 s on 16 vCPUs (AMD EPYC).", "r²SCAN single point with independent-particle optics, 2 runs (16 atoms, 96 k-points): 76 s (1 k-point for the optics, 34 empty bands) and 19 min (81 empty bands) on 4 vCPUs (AMD EPYC).", "Together these used 1.7 vCPU-hours."]}}